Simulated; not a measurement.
{"formula": "SbNS2Cl6", "space_group": "Immm", "property": "spin–orbit splittings at the band edges", "method": {"name": "r²SCAN with spin–orbit coupling", "program": "dft", "known_error": "In our tests on 11 semiconductors with no atom heavier than tellurium, r²SCAN's split-off energies were typically 5% under the measured ones (in Carrier and Wei, arXiv:cond-mat/0403409), while its gaps are usually too narrow, and its spin splittings have had only one test against measurement (Sakano et al., arXiv:1205.3005)."}, "notes": ["The bands, and so the gap, were made self-consistent with spin–orbit coupling, with no atom moved.", "The crystal has an inversion, which with time reversal keeps every level twofold, so no band's spins are split."], "caution": "The crystal's structure or ground state is in some doubt; see the notes after the results.", "structure": {"cell": {"a": 6.994, "b": 7.884, "c": 9.14}, "sites": [["Sb", "2a", 0, 0, 0], ["N", "2c", 0.5, 0.5, 0], ["S", "4h", 0, 0.1894, 0.5], ["Cl", "4g", 0, 0.3014, 0], ["Cl", "8m", 0.2452, 0, 0.1834]], "relaxed_in": "r²SCAN+rVV10", "starting_structure": "a measured one from the Crystallography Open Database"}, "values": {"r²SCAN_gap_without_the_coupling_eV": 1.83, "r²SCAN_gap_with_the_coupling_eV": 1.83, "valence_top_at": "Γ", "conduction_bottom_at": "Γ", "valence_spin_splitting_meV": 0, "valence_spin_splitting_coefficient_α_eV_Å": 0, "conduction_spin_splitting_meV": 0, "conduction_spin_splitting_coefficient_α_eV_Å": 0}, "ground_state": {"method": "r²SCAN+rVV10", "program": "dft", "energy_above_hull_meV_per_atom": 72, "magnetic_order": "none"}, "notes_on_the_results": {"notes": ["Without the coupling, neither edge is a threefold level that lies clear of the other bands, so no split-off energy is given.", "The remaining notes are on the crystal's structure and ground state.", "In our tests on crystals of molecules, so narrow a gap in r²SCAN+rVV10 was typically 25 to 40% narrower than HSE06's, which may itself be too narrow."]}, "run_times": {"this_property": ["r²SCAN single point, 2 runs (10 atoms): 6 s (45 k-points) and 9 s (144 k-points) on 4 vCPUs (AMD EPYC).", "r²SCAN single point with band energies, 2 runs (10 atoms, 45 k-points): 8 s (bands at 4 k-points) and 15 s (bands at 51 k-points) on 4 vCPUs (AMD EPYC).", "r²SCAN+SOC single point with band energies (10 atoms, 45 k-points, with a search for the band edges over many further k-points): 14 s on 16 vCPUs (AMD EPYC).", "Together these used 6.3 vCPU-minutes."]}}